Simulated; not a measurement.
{"material": "amorphous SiO₂/largely crystalline HfO₂ with an oxide layer of Pa", "family": "dipole layers between amorphous silica and largely crystalline hafnia", "design": {"dopant": "Pa", "codopant": null, "share": 50}, "added_cations_1e14_per_cm2": {"Pa": 7.26}, "method": "Learned potentials made this structure. NEP89 quenched the two films, and PET-MAD relaxed them, and then, with every mass set to 25 u, melted the middle of the stack at 5000 K, held it at 3200 K for 4.5 ps, cooled it to 1400 K in 9 ps and then to 100 K, and relaxed it. r²SCAN at 500 eV (PAW, Γ point, dipole correction) then relaxed it for up to 12 steps, towards 0.12 eV/Å. Atoms tagged 0 stayed where the potentials put them, and those tagged 2 moved as one body. The undoped stacks' and crystalline oxides' values were calculated beforehand in the DFT code, with the same PAW files. A threshold shift is the vacuum step of a blank, which is the same stack with a layer of HfO₂, less this stack's.", "check_against_measurements": "This method missed its check: for six elements, differences between mean shifts were 0.32 V off, where 0.25 was allowed and predicting no change gives 0.44. That supports a large change's direction, and not its size. The other quantities are unchecked. No measured shift was compared for Pa.", "limits": "There is no silicon channel, gate metal or fixed charge, and the layer was put at the interface by hand. The potentials have no explicit long-range electrostatics. PET-MAD's energies favour large dipoles more than r²SCAN's do, so it probably exaggerates differences between layers. The slab's free faces can set its gap. The melt's height is fixed by an assumed volume for each oxide, which the added thickness mostly repeats.", "note": "This is one small glass. Its step scatters from glass to glass by 0.6 to 1.2 V, depending on the layer, so only the mean of many is a prediction. A state's shares are as the DFT code divides it among the atoms, and another division would give other shares.", "zero_of_the_shifts": "The blank only adds HfO₂ to HfO₂, which should shift nothing, yet its vacuum step lies 0.26 ± 0.05 V from that of the stack with no layer, for an unknown cause. So the zero of these shifts is unsure by about that much, and those from the blank were mostly more negative than the measured ones.", "threshold_shift_of_all_cells_V": {"mean": -0.263, "standard_error": 0.056, "cells": 127, "mean_from_the_stack_with_no_layer": 0.001}, "r2SCAN": {"vacuum_step_hafnia_less_silica_eV": -1.591, "slab_gap_eV": 2.901, "highest_filled_state_shares": {"Si": 0.0, "O": 0.91, "Hf": 0.02, "Pa": 0.06}, "lowest_empty_state_shares": {"Si": 0.0, "O": 0.08, "Hf": 0.0, "Pa": 0.91}, "threshold_shift_V": -0.811, "largest_force_left_eV_per_angstrom": 0.359, "dopants": {"Pa": {"effective_coordination_number": 5.17, "oxygen_bond_angstrom": 2.169, "share_of_its_oxygens_on_Si": 0.31, "share_of_its_oxygens_on_Hf": 0.44}}, "Si_O_Si_bridges": 41, "oxygens_on_one_Si": 14, "O_O_bonds": 0}, "structure_from_the_learned_potentials": {"cell_angstrom": [10.5, 10.5, 30.0], "elements": "Si O O O O O Si Si Si O O Si O O O O Si O Si O O Si Si O O O Si O O Si O O Si Si O Si O Si O O Si Si Si O O O O O Si O O O O O O O O O Si O O O Si O Si O Si O O O Si O Hf Hf Hf O O O O O O O O O O O O Hf Hf Hf O O Hf Hf Hf O Hf Hf O Hf Hf O O O O O Hf O O O Hf Hf O Hf O O O Hf O Hf O O O O O O O O Hf O O O O O O Hf Hf Hf O Hf O O O O Pa O Pa Pa O O O O O O O Pa O O O Pa O O O O Pa O Pa O O O O Pa", "tags": "1110001011101001010110000001010001111000110010010101001010110110100101012222112221122111111211222121212111221111211122122111122222122121222111221111111111111111111111111111", "positions_angstrom": [[9.403, 5.376, 11.515], [8.919, 5.418, 9.971], [5.442, 9.535, 10.252], [1.648, 9.165, 5.71], [3.771, 7.743, 5.332], [7.476, 1.032, 5.973], [9.902, 2.738, 12.489], [8.667, 5.42, 8.386], [9.623, 6.056, 18.932], [9.152, 1.347, 12.097], [8.906, 3.945, 12.09], [5.131, 8.196, 6.119], [4.171, 0.458, 14.954], [7.151, 5.95, 8.266], [3.136, 3.356, 7.275], [4.747, 5.355, 13.324], [9.757, 3.975, 6.364], [8.612, 5.183, 14.89], [4.71, 3.02, 7.247], [4.104, 1.604, 11.038], [1.887, 4.254, 9.503], [0.182, 9.459, 6.326], [2.316, 7.725, 6.028], [6.136, 0.165, 7.995], [9.752, 8.157, 5.989], [8.655, 4.036, 7.552], [6.038, 0.501, 6.436], [3.375, 9.518, 11.842], [9.465, 2.635, 5.559], [1.518, 4.198, 11.098], [4.958, 1.707, 6.309], [1.26, 6.576, 5.609], [10.224, 6.617, 6.174], [4.419, 8.569, 11.058], [1.499, 8.487, 13.588], [5.255, 2.505, 10.34], [9.582, 4.722, 19.951], [5.891, 5.716, 7.277], [1.317, 1.88, 8.577], [0.708, 3.971, 7.081], [6.51, 0.05, 9.57], [4.38, 4.066, 12.478], [0.189, 0.71, 8.736], [9.818, 6.382, 7.745], [6.712, 6.78, 14.115], [0.458, 9.828, 7.902], [9.933, 0.17, 5.61], [6.536, 1.513, 10.32], [9.016, 1.282, 6.326], [0.691, 2.847, 11.465], [6.062, 6.858, 6.103], [0.357, 0.176, 10.286], [9.345, 1.273, 7.947], [4.539, 5.926, 8.169], [3.618, 7.628, 10.008], [2.402, 7.455, 7.638], [8.83, 6.487, 12.523], [9.585, 5.311, 5.436], [8.271, 0.022, 11.668], [2.874, 4.268, 11.944], [4.741, 8.423, 7.69], [4.211, 7.488, 14.68], [8.314, 6.582, 14.089], [5.104, 2.772, 8.792], [5.226, 6.866, 13.573], [5.697, 9.625, 5.613], [1.774, 3.389, 8.146], [0.543, 5.452, 11.469], [5.662, 4.224, 6.678], [4.336, 4.815, 18.677], [3.788, 7.325, 8.445], [7.99, 10.106, 10.097], [4.356, 4.61, 24.228], [7.856, 9.862, 24.246], [6.105, 1.945, 23.131], [7.856, 0.83, 22.854], [2.581, 7.36, 20.982], [2.496, 9.835, 20.548], [6.107, 8.568, 24.615], [4.357, 3.357, 22.643], [7.859, 8.611, 22.661], [6.922, 4.82, 17.6], [0.983, 5.924, 14.831], [6.103, 5.757, 24.661], [6.102, 0.511, 24.667], [7.444, 1.662, 15.03], [6.336, 9.422, 15.01], [2.592, 6.014, 19.051], [4.304, 8.698, 20.511], [6.055, 6.221, 18.796], [4.381, 10.085, 18.913], [4.356, 0.829, 22.846], [3.392, 3.338, 17.299], [0.96, 3.42, 20.396], [4.355, 9.864, 24.243], [0.855, 0.831, 22.847], [0.855, 4.611, 24.234], [7.923, 3.459, 20.508], [4.358, 8.609, 22.66], [6.142, 0.821, 19.388], [7.854, 4.609, 24.232], [1.756, 4.111, 18.531], [2.605, 0.514, 24.664], [0.878, 1.798, 19.172], [9.541, 7.792, 21.14], [2.618, 2.161, 20.987], [2.607, 7.2, 23.14], [9.602, 3.318, 24.607], [4.218, 7.269, 19.099], [3.022, 1.348, 17.308], [4.469, 3.722, 20.54], [0.864, 8.476, 20.564], [9.608, 8.57, 24.617], [7.738, 8.554, 20.527], [9.605, 2.359, 21.011], [6.068, 7.974, 17.587], [7.856, 6.085, 22.848], [9.605, 1.948, 23.135], [5.99, 9.855, 20.832], [9.607, 7.201, 23.142], [2.607, 5.758, 24.661], [2.697, 9.171, 16.235], [0.586, 6.805, 19.308], [6.285, 4.74, 20.375], [4.367, 2.268, 19.132], [2.607, 3.318, 24.599], [0.851, 3.358, 22.649], [9.607, 0.513, 24.668], [2.606, 1.947, 23.13], [7.855, 3.358, 22.646], [9.337, 2.774, 16.796], [9.605, 5.758, 24.661], [0.857, 6.082, 22.847], [7.938, 10.242, 19.44], [0.856, 8.608, 22.66], [2.344, 7.385, 15.38], [0.856, 9.864, 24.242], [6.106, 7.2, 23.14], [6.104, 3.316, 24.6], [2.725, 0.913, 19.327], [9.858, 5.586, 17.427], [0.036, 9.701, 19.287], [4.357, 6.083, 22.843], [2.606, 8.57, 24.614], [0.906, 9.817, 12.262], [7.629, 2.327, 18.864], [9.576, 0.796, 18.259], [5.013, 9.482, 16.628], [5.193, 7.698, 12.168], [2.563, 6.342, 17.045], [8.636, 10.15, 16.783], [5.382, 3.875, 11.184], [6.949, 0.044, 12.627], [2.663, 4.704, 20.756], [0.652, 0.368, 16.92], [7.094, 3.075, 16.453], [8.902, 7.963, 14.721], [8.192, 6.898, 19.154], [2.273, 0.905, 13.212], [4.545, 0.702, 12.946], [6.089, 0.753, 17.341], [5.048, 3.349, 16.234], [4.594, 2.762, 13.417], [0.013, 0.089, 14.31], [8.34, 10.045, 14.717], [1.999, 3.175, 15.826], [0.012, 4.382, 15.737], [10.408, 2.891, 14.013], [9.247, 9.353, 12.268], [6.158, 2.216, 21.014], [6.112, 7.356, 20.84], [1.821, 0.862, 15.382]]}, "structure_after_r2SCAN": {"cell_angstrom": [10.5, 10.5, 30.0], "elements": "Si O O O O O Si Si Si O O Si O O O O Si O Si O O Si Si O O O Si O O Si O O Si Si O Si O Si O O Si Si Si O O O O O Si O O O O O O O O O Si O O O Si O Si O Si O O O Si O Hf Hf Hf O O O O O O O O O O O O Hf Hf Hf O O Hf Hf Hf O Hf Hf O Hf Hf O O O O O Hf O O O Hf Hf O Hf O O O Hf O Hf O O O O O O O O Hf O O O O O O Hf Hf Hf O Hf O O O O Pa O Pa Pa O O O O O O O Pa O O O Pa O O O O Pa O Pa O O O O Pa", "tags": "1110001011101001010110000001010001111000110010010101001010110110100101012222112221122111111211222121212111221111211122122111122222122121222111221111111111111111111111111111", "positions_angstrom": [[9.317, 5.281, 11.524], [8.887, 5.337, 9.971], [5.453, 9.514, 10.259], [1.648, 9.165, 5.71], [3.771, 7.743, 5.332], [7.476, 1.032, 5.973], [9.899, 2.656, 12.506], [8.667, 5.42, 8.386], [9.366, 6.257, 18.693], [9.151, 1.26, 12.12], [8.864, 3.843, 12.126], [5.131, 8.196, 6.119], [4.074, 0.444, 14.833], [7.151, 5.95, 8.266], [3.136, 3.356, 7.275], [4.519, 5.399, 13.311], [9.757, 3.975, 6.364], [8.51, 5.082, 14.841], [4.71, 3.02, 7.247], [4.03, 1.658, 11.001], [1.848, 4.259, 9.504], [0.182, 9.459, 6.326], [2.316, 7.725, 6.028], [6.136, 0.165, 7.995], [9.752, 8.157, 5.989], [8.655, 4.036, 7.552], [6.038, 0.501, 6.436], [3.405, 9.517, 11.805], [9.465, 2.635, 5.559], [1.44, 4.15, 11.082], [4.958, 1.707, 6.309], [1.26, 6.576, 5.609], [10.224, 6.617, 6.174], [4.439, 8.535, 11.052], [1.5, 8.161, 13.156], [5.216, 2.543, 10.338], [9.319, 4.879, 19.645], [5.891, 5.716, 7.277], [1.317, 1.88, 8.577], [0.708, 3.971, 7.081], [6.484, 0.063, 9.569], [4.295, 4.075, 12.456], [0.189, 0.71, 8.736], [9.818, 6.382, 7.745], [6.573, 6.631, 14.168], [0.458, 9.828, 7.902], [9.933, 0.17, 5.61], [6.462, 1.5, 10.378], [9.016, 1.282, 6.326], [0.625, 2.789, 11.413], [6.062, 6.858, 6.103], [0.3, 0.174, 10.261], [9.345, 1.273, 7.947], [4.539, 5.926, 8.169], [3.633, 7.597, 10.016], [2.402, 7.455, 7.638], [8.641, 6.382, 12.484], [9.585, 5.311, 5.436], [8.275, -0.052, 11.645], [2.783, 4.193, 11.941], [4.741, 8.423, 7.69], [4.102, 7.572, 14.672], [8.19, 6.498, 14.064], [5.104, 2.772, 8.792], [5.113, 6.865, 13.594], [5.697, 9.625, 5.613], [1.774, 3.389, 8.146], [0.454, 5.379, 11.493], [5.662, 4.224, 6.678], [4.068, 4.931, 18.418], [3.788, 7.325, 8.445], [7.968, 10.129, 10.064], [4.07, 4.818, 23.942], [7.57, 10.071, 23.96], [5.82, 2.154, 22.845], [7.57, 1.039, 22.568], [2.306, 7.53, 20.672], [2.326, 10.014, 20.517], [5.822, 8.776, 24.329], [4.071, 3.565, 22.357], [7.574, 8.82, 22.375], [6.717, 5.095, 17.373], [0.746, 5.989, 14.616], [5.818, 5.966, 24.374], [5.817, 0.72, 24.381], [7.686, 1.566, 15.231], [6.295, 9.406, 15.006], [2.3, 6.166, 18.753], [4.042, 8.84, 20.226], [5.799, 6.375, 18.618], [4.008, 10.187, 18.642], [4.07, 1.038, 22.56], [3.298, 3.38, 17.11], [0.656, 3.606, 20.11], [4.069, 10.072, 23.957], [0.57, 1.039, 22.561], [0.57, 4.82, 23.947], [7.631, 3.617, 20.212], [4.072, 8.818, 22.373], [5.81, 0.995, 19.13], [7.568, 4.818, 23.945], [1.465, 4.285, 18.142], [2.32, 0.722, 24.378], [0.528, 2.035, 18.89], [9.303, 8.153, 20.834], [2.291, 2.317, 20.691], [2.322, 7.408, 22.854], [9.316, 3.526, 24.32], [3.933, 7.397, 18.778], [2.673, 1.415, 17.11], [4.169, 3.847, 20.268], [0.666, 8.704, 20.282], [9.323, 8.778, 24.33], [7.464, 8.743, 20.237], [9.296, 2.537, 20.728], [5.973, 8.209, 17.628], [7.571, 6.294, 22.562], [9.319, 2.157, 22.849], [5.732, 10.024, 20.504], [9.322, 7.409, 22.855], [2.322, 5.967, 24.375], [2.242, 9.345, 15.848], [0.318, 6.985, 19.117], [5.992, 4.899, 20.149], [4.085, 2.341, 18.908], [2.321, 3.527, 24.313], [0.565, 3.566, 22.363], [9.321, 0.722, 24.382], [2.32, 2.155, 22.843], [7.57, 3.566, 22.36], [9.147, 3.269, 16.844], [9.32, 5.967, 24.375], [0.572, 6.291, 22.561], [7.844, 10.483, 19.319], [0.57, 8.817, 22.373], [2.087, 7.516, 15.062], [0.57, 10.073, 23.956], [5.821, 7.409, 22.853], [5.819, 3.524, 24.314], [2.268, 0.93, 19.118], [9.637, 5.945, 17.159], [0.373, 10.038, 18.84], [4.071, 6.291, 22.556], [2.32, 8.779, 24.327], [0.89, 9.75, 12.147], [7.302, 2.488, 18.545], [9.312, 0.945, 18.013], [4.83, 9.499, 16.476], [5.203, 7.683, 12.186], [2.199, 6.496, 16.772], [8.706, 9.901, 16.766], [5.322, 3.927, 11.172], [6.979, -0.026, 12.642], [2.354, 4.852, 20.432], [0.071, 1.194, 16.405], [7.089, 3.396, 16.223], [8.744, 7.913, 14.642], [7.945, 7.041, 19.001], [2.262, 0.865, 13.049], [4.493, 0.713, 12.853], [5.911, 0.623, 17.17], [5.019, 3.334, 16.158], [4.599, 2.76, 13.361], [0.104, -0.164, 14.117], [8.299, 10.024, 14.701], [2.051, 3.346, 15.558], [0.078, 4.538, 15.803], [10.449, 2.759, 14.014], [9.257, 9.261, 12.157], [5.892, 2.396, 20.738], [5.814, 7.534, 20.604], [1.661, 1.038, 15.157]]}, "run_times": ["melt and quench of 2 cells with the learned potential PET-MAD, 64 runs (172 atoms): 2,159 to 5,336 s each on 4 vCPUs (AMD EPYC, Intel Xeon).", "r²SCAN relaxation, 128 runs (172 atoms): 265 to 5,356 s each on 16 vCPUs (AMD EPYC, Intel Xeon).", "HSE06 single point, 4 runs (172 atoms): 489 to 1,378 s each on 16 vCPUs (AMD EPYC, Intel Xeon)."]}